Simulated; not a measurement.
{"formula": "Rb3HoY2Se6", "space_group": "C2/m", "property": "refractive index and optical absorption", "method": {"name": "r²SCAN+rVV10 by independent particles, moved to HSE06's gap, without excitons, local fields, phonons or spin–orbit coupling", "program": "our DFT code", "known_error": "We have no test with 4f electrons held in the core, and in our tests on 54 other crystals with direct gaps over 1.2 eV, it missed the refractive index measured below the gap by 3% on average."}, "notes": ["The 4f electrons of Ho are held in the core, so every transition from or to them is missing, and the real crystal can absorb light below these onsets.", "The onsets share the error of HSE06's gap. In our tests on six semiconductors with 4f electrons in the core, HSE06's gap was narrower than the measured one, mostly an edge of absorption, by 0.35 eV on average and by up to 0.6.", "Coordinates of k are in the reciprocal axes of the conventional cell.", "The remaining notes are on the crystal's structure and ground state.", "Ho is calculated as trivalent, with its 4f electrons held in the core, so their moment and levels are left out. Its PAW file is pslibrary's, regenerated with an added f projector that was set by agreement with VASP.", "The gap in r²SCAN+rVV10 is usually too narrow, but the 4f levels that are left out, above all Pr's and Tb's, can really lie inside a wide gap, and make the real one narrower still."], "values": {"refractive_index_at_long_wavelengths": 2.25, "electronic_permittivity": 5.07, "refractive_index_at_589_nm": 2.39, "refractive_index_at_589_nm_by_polarisation": {"perpendicular to the ab plane": 2.3, "along a": 2.43, "along b": 2.43}, "birefringence_at_long_wavelengths": 0.097, "birefringence_at_589_nm": 0.133, "abbe_number": 12, "onset_of_direct_absorption_at_1_per_μm_eV": 3.57, "onset_above_band_gap_eV": 0.81, "onset_of_direct_absorption_at_10_per_μm_eV": 3.63, "direct_absorption_at_589_nm_per_μm": 0, "efficiency_of_an_ideal_solar_cell_0.5_μm_thick_by_direct_absorption_percent": 0.8}, "structure": {"cell": {"a": 7.257, "b": 12.569, "c": 8.256, "beta": 107.04}, "sites": [["Rb", "2a", 0, 0, 0], ["Rb", "4g", 0, 0.333, 0], ["Ho", "2d", 0, 0.5, 0.5], ["Y", "4h", 0, 0.1666, 0.5], ["Se", "4i", 0.2343, 0, 0.6974], ["Se", "8j", 0.2315, 0.3342, 0.6972]], "relaxed_in": "r²SCAN+rVV10", "starting_structure": "a calculated one from the Alexandria database"}, "ground_state": {"method": "r²SCAN+rVV10", "program": "our DFT code", "energy_above_hull_meV_per_atom": 0, "magnetic_order_without_4f_moments": "none"}, "notes_on_the_results": {"notes": ["Every transition is moved up by 0.52 eV, which makes the least direct gap 3.27 eV, as in HSE06. The band gap in HSE06 is 2.75 eV, and without phonons nothing is absorbed between the two.", "The transition across r²SCAN+rVV10's least direct gap, at a point near k = (0, 0.89, 0), is forbidden or nearly so: its Kane energy 2|p|²/m is under 0.01 eV. The first transition at that point whose mean Kane energy is 1 eV or more lies 0.40 eV higher.", "The polarisations' onsets lie close together: their spread, from where one reaches 1 per μm to where all do, is 0.01 eV.", "Up to 10 eV, the mean ε₂, smoothed by 0.1 eV, has peaks of 8.7 at 4.1 eV, 7.9 at 6.4 eV and 7.7 at 7.4 eV.", "Sunlight (AM1.5G) offers 3.5 mA/cm² above the band gap of 2.75 eV, of which a film 500 nm thick on a mirror, with no reflection at its front, absorbs 0.3 by direct transitions. With only the radiative loss of a perfect absorber with that gap, a film's efficiency would be 0.8%. With so indirect a gap a real film also absorbs with a phonon's help, as silicon does, and could be far more efficient."]}, "run_times": {"this_property": ["Our DFT code, HSE06 single point with band energies (12 atoms, 30 k-points, bands at 6 k-points): 5.0 min on 16 vCPUs (Intel Xeon).", "Our DFT code, r²SCAN+rVV10 single point with independent-particle optics (12 atoms, 48 k-points, 157 bands, k·p interpolation between the k-points): 2.5 min on 4 vCPUs (Intel Xeon).", "Our DFT code, r²SCAN+rVV10 single point with independent-particle optics (12 atoms, 48 k-points, 1 k-point for the optics, 42 empty bands): 57 s on 4 vCPUs (Intel Xeon).", "Together these used 94 vCPU-minutes."]}}